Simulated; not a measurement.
{"formula": "Sr4Ru3O12", "space_group": "Pmn2_1", "property": "Bader charges", "method": {"name": "r²SCAN, with Bader's analysis of the density", "program": "our DFT code", "known_error": "In our tests on over 100 crystals, our DFT code's and VASP's mean charges of an element differed by 0.01 e in the median, and by about 0.3 e at most, in perchlorates, where our DFT code's match a calculation with all the electrons."}, "notes": ["Sites are numbered by element in the order of the structure's list, and are given only where an element's atoms differ by 0.05 e or more.", "A Bader charge is not an oxidation state: in a salt it's usually smaller, and in an alloy it also counts how the atoms share the space.", "Our own script averages the atoms' charges, and gives any maximum of the density on a bond between two like atoms of a non-metal or metalloid to those atoms.", "Electrons between the atoms, as in an electride, count as an atom's unless the density has a maximum there.", "The remaining notes are on the crystal's structure and ground state.", "Without a U, r²SCAN can turn an insulating oxide or halide with moments into a metal.", "r²SCAN can give a metal moments that are too large, or that the real one lacks, and can choose the wrong order."], "caution": "The crystal's structure or ground state is in some doubt; see the notes after the results.", "values": {"mean_charges_e": {"Sr": 1.65, "Ru": 2.13, "O": -1.08}, "charges_of_unlike_sites_e": {"Ru1": 2.16, "Ru2": 2.13, "Ru3": 2.11, "Ru4": 2.14, "Ru5": 2.13, "Ru6": 2.1, "O1": -1.08, "O2": -1.16, "O3": -1.16, "O4": -1.04, "O5": -0.98, "O6": -1.18, "O7": -1.16, "O8": -1.0, "O9": -1.0, "O10": -1.04, "O11": -1.13, "O12": -1.04, "O13": -1.15, "O14": -0.98, "O15": -1.15, "O16": -1.12}, "mean_basin_volumes_Å3": {"Sr": 15.8, "Ru": 9.5, "O": 12.6}}, "structure": {"cell": {"a": 5.489, "b": 18.2, "c": 9.719}, "sites": [["Sr", "2a", 0, 0.0024, 0], ["Sr", "2a", 0, 0.1144, 0.3082], ["Sr", "2a", 0, 0.2597, 0.6613], ["Sr", "2a", 0, 0.3808, 0.9871], ["Sr", "2a", 0, 0.4969, 0.3335], ["Sr", "2a", 0, 0.6068, 0.0103], ["Sr", "2a", 0, 0.7534, 0.6617], ["Sr", "2a", 0, 0.8852, 0.3491], ["Ru", "2a", 0, 0.0618, 0.664], ["Ru", "2a", 0, 0.1877, 0.9923], ["Ru", "2a", 0, 0.3096, 0.3275], ["Ru", "2a", 0, 0.5591, 0.662], ["Ru", "2a", 0, 0.6842, 0.3228], ["Ru", "2a", 0, 0.8127, 0.9986], ["O", "2a", 0, 0.0189, 0.4902], ["O", "2a", 0, 0.1139, 0.8483], ["O", "2a", 0, 0.2615, 0.1373], ["O", "2a", 0, 0.3618, 0.4897], ["O", "2a", 0, 0.5072, 0.8217], ["O", "2a", 0, 0.6387, 0.5107], ["O", "2a", 0, 0.7281, 0.137], ["O", "2a", 0, 0.8859, 0.8703], ["O", "4b", 0.2402, 0.6218, 0.2681], ["O", "4b", 0.2426, 0.1359, 0.0801], ["O", "4b", 0.2457, 0.2387, 0.3888], ["O", "4b", 0.2473, 0.5104, 0.5744], ["O", "4b", 0.2485, 0.7553, 0.3895], ["O", "4b", 0.2476, 0.9926, 0.2281], ["O", "4b", 0.2489, 0.374, 0.2572], ["O", "4b", 0.2491, 0.8588, 0.1094]], "relaxed_in": "r²SCAN", "starting_structure": "a calculated one from the Materials Project"}, "ground_state": {"method": "r²SCAN", "program": "our DFT code", "energy_above_hull_meV_per_atom": 12, "magnetic_order": "ferrimagnetic"}, "notes_on_the_results": {"notes": ["The remaining notes are on the crystal's structure and ground state.", "The crystal's relaxation moved far from the starting structure.", "The crystal's relaxation began in space group Pnma with 76 atoms in the primitive cell, and didn't keep that symmetry.", "The ground state's Fermi level lies about 0.3 eV below a gap of about 0.4 eV, with 4 holes between them for every 76 atoms.", "The ground state leaves out spin–orbit coupling, which is strong on Ru, and can change or remove the moments, and with them the order and any gap."]}, "run_times": {"this_property": ["Our DFT code, r²SCAN single point with Bader charges (76 atoms, 135 k-points, spin-polarised): 19 min on 16 vCPUs (AMD EPYC)."]}}